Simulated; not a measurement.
{"formula": "ErTmW2N6", "space_group": "C2/c", "property": "refractive index and optical absorption", "method": {"name": "r²SCAN by independent particles, moved to HSE06's gap, without excitons, local fields, phonons or spin–orbit coupling", "program": "our DFT code", "known_error": "We have no test with 4f electrons held in the core, and in our tests on 54 other crystals with direct gaps over 1.2 eV, it missed the refractive index measured below the gap by 3% on average."}, "notes": ["If p, d or f levels of W form a band edge, spin–orbit coupling mixes them, which can brighten a weak or forbidden transition, though not one that parity forbids, and can shrink the spread between polarisations. The 4f electrons of Er and Tm are held in the core, so every transition from or to them is missing, and the real crystal can absorb light below these onsets.", "The onsets share the error of HSE06's gap. In our tests on six semiconductors with 4f electrons in the core, HSE06's gap was narrower than the measured one, mostly an edge of absorption, by 0.35 eV on average and by up to 0.6.", "Coordinates of k are in the reciprocal axes of the conventional cell.", "The remaining notes are on the crystal's structure and ground state.", "Er and Tm are calculated as trivalent, with their 4f electrons held in the core, so those moments and levels are left out. Their PAW files are pslibrary's, regenerated with an added f projector that was set by agreement with VASP.", "Tm's empty 4f level may really lie below the conduction band, and narrow the gap.", "The gap in r²SCAN is usually too narrow, unless a real 4f level lies inside it.", "The ground state's values with spin–orbit coupling are our DFT code's without it, plus the changes that VASP finds in r²SCAN, since our DFT code can't add it with our PAW files that hold 4f electrons in the core."], "structure": {"cell": {"a": 10.991, "b": 9.379, "c": 6.184, "beta": 111.72}, "sites": [["Er", "4e", 0, 0.2102, 0.25], ["Tm", "4e", 0, 0.5882, 0.25], ["W", "8f", 0.2094, 0.0913, 0.7302], ["N", "8f", 0.1096, 0.3911, 0.152], ["N", "8f", 0.1326, 0.2611, 0.6594], ["N", "8f", 0.1418, 0.0074, 0.4343]], "relaxed_in": "r²SCAN", "starting_structure": "a calculated one from the Alexandria database"}, "values": {"refractive_index_at_long_wavelengths": 2.54, "electronic_permittivity": 6.47, "refractive_index_at_589_nm": 2.69, "refractive_index_at_589_nm_by_polarisation": {"at 26° from a": 2.65, "along b": 2.68, "at 47° from c": 2.74}, "birefringence_at_long_wavelengths": 0.09, "birefringence_at_589_nm": 0.095, "abbe_number": 13, "onset_of_direct_absorption_at_1_per_μm_eV": 3.47, "onset_above_band_gap_eV": 0.17, "onset_of_direct_absorption_at_10_per_μm_eV": 3.61, "direct_absorption_at_589_nm_per_μm": 0, "efficiency_of_an_ideal_solar_cell_0.5_μm_thick_by_direct_absorption_percent": 1.3}, "ground_state": {"method": "r²SCAN", "program": "our DFT code", "energy_above_hull_meV_per_atom": 0, "magnetic_order_without_4f_moments": "none"}, "notes_on_the_results": {"notes": ["Every transition is moved up by 0.67 eV, which makes the least direct gap 3.46 eV, as in HSE06. The band gap in HSE06 is 3.30 eV, and without phonons nothing is absorbed between the two.", "The transition across r²SCAN's least direct gap, at a point near k = (0, 0.4, 0), is weak: its Kane energy 2|p|²/m is 0.60 eV, as a mean over polarisations. The first transition at that point whose mean Kane energy is 1 eV or more lies 0.57 eV higher.", "Some polarisation reaches 1 per μm at 3.46 eV, and at 3.60 eV all of them do, a spread of 0.13 eV. The first polarisation lies at 43° from c and the last along b, 90° apart.", "Up to 10 eV, the mean ε₂, smoothed by 0.1 eV, has a peak of 7.9 at 5.9 eV."]}, "run_times": {"this_property": ["Our DFT code, HSE06 single point with band energies (20 atoms, 36 k-points, bands at 10 k-points): 11 min on 16 vCPUs (Intel Xeon).", "Our DFT code, r²SCAN single point with independent-particle optics (20 atoms, 60 k-points, 30-point k-mesh for the optics, 183 bands, k·p interpolation between the k-points): 3.2 min on 4 vCPUs (Intel Xeon).", "Our DFT code, r²SCAN single point with independent-particle optics (20 atoms, 60 k-points, 1 k-point for the optics, 73 empty bands): 62 s on 4 vCPUs (Intel Xeon).", "Together these used 3.1 vCPU-hours."]}}